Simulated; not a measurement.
{"formula": "LaCoGeSi2", "space_group": "I4mm", "property": "band gap", "method": {"name": "HSE06, without phonons or spin–orbit coupling", "program": "dft", "known_error": "In our tests HSE06 closed several narrow gaps, of up to 0.3 eV, and an optical one of 0.75 eV. A zero can also be false where the real crystal has a lower symmetry."}, "notes": ["The remaining notes are on the crystal's structure and ground state.", "r²SCAN puts the magnetic metals Cr, Fe and Co too low in energy beside many of their compounds, so one that has been made can seem unstable, most of all where that element is among its competing phases."], "values": {"band_gap_eV": 0.0}, "structure": {"cell": {"a": 4.207, "c": 9.795}, "sites": [["La", "2a", 0, 0, 0], ["Co", "2a", 0, 0, 0.334], ["Ge", "2a", 0, 0, 0.5742], ["Si", "4b", 0, 0.5, 0.244]], "relaxed_in": "r²SCAN", "starting_structure": "a calculated one from the Open Quantum Materials Database"}, "ground_state": {"method": "r²SCAN", "program": "dft", "energy_above_hull_meV_per_atom": 44, "band_gap_eV": 0.0, "magnetic_order": "none"}, "run_times": {"this_property": ["HSE06 single point with band energies (5 atoms, 243 k-points, bands at 7 k-points): 21 s on 16 vCPUs (AMD EPYC)."]}}